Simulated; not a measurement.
{"formula": "SrLa2SnN", "space_group": "P4/mmm", "property": "electric field gradients and quadrupole couplings", "method": {"name": "r²SCAN+rVV10", "program": "dft", "known_error": "In our tests on 74 crystals, 83 quadrupole couplings of various elements lay typically 10% from the measured ones, and within 25% four times in five, though small ones can be far off."}, "notes": ["The gradients are for atoms at rest. Vzz is the tensor's principal value of largest size. A coupling is the size of eQVzz/h, for the isotope's tabulated quadrupole moment Q (Stone, IAEA, INDC(NDS)-0833, 2021).", "Spin–orbit coupling is left out, which can move the gradients at and beside Sn. In our tests it moved some heavy elements' by next to nothing, and Bi's in Bi₂Se₃ by over half."], "caution": "Some of these results are doubtful; see the notes after them.", "structure": {"cell": {"a": 5.075, "c": 5.201}, "sites": [["Sr", "1a", 0, 0, 0], ["La", "2e", 0, 0.5, 0.5], ["Sn", "1c", 0.5, 0.5, 0], ["N", "1b", 0, 0, 0.5]], "relaxed_in": "r²SCAN+rVV10", "starting_structure": "a calculated one from the Alexandria database"}, "values": {"sites": {"Sr": {"Vzz_1e21_V_per_m2": -12.1, "asymmetry": 0.0, "isotope": "87Sr", "quadrupole_coupling_size_MHz": 89.2, "highest_NQR_line_MHz": 14.9}, "La": {"Vzz_1e21_V_per_m2": -30.2, "asymmetry": 0.0, "isotope": "139La", "quadrupole_coupling_size_MHz": 150, "highest_NQR_line_MHz": 32.2}, "Sn": {"Vzz_1e21_V_per_m2": 1.91, "asymmetry": 0.0}, "N": {"Vzz_1e21_V_per_m2": 2.01, "asymmetry": 0.0, "Vzz_axis": "along c (towards a neighbouring Sr)", "isotope": "14N", "quadrupole_coupling_size_MHz": 0.992, "highest_NQR_line_MHz": 0.744}}}, "ground_state": {"method": "r²SCAN+rVV10", "program": "dft", "energy_above_hull_meV_per_atom": 24, "magnetic_order": "none"}, "notes_on_the_results": {"notes": ["By Löwdin's projections, N's p orbital along the axis of Vzz holds 1.36 electrons, and the two across it 1.39 each on average. These counts move charge from anions to cations, so they compare only between sites with like neighbours, and to about 0.03 electron. In our tests an imbalance of under 0.2 electron followed the gradient poorly.", "At Sr, La and Sn, a coarser mesh of k-points may change the gradient by up to a quarter, or by 0.04 × 10²¹ V/m² where it is small."]}, "run_times": {"this_property": ["r²SCAN+rVV10 single point with electric field gradients (5 atoms, 2,816 k-points): 11 s on 16 vCPUs (AMD EPYC).", "r²SCAN+rVV10 single point with electric field gradients (5 atoms, 1,372 k-points): 19 s on 4 vCPUs (AMD EPYC).", "r²SCAN+rVV10 single point (5 atoms, 640 k-points): 14 s on 4 vCPUs (AMD EPYC).", "Together these used 5.1 vCPU-minutes."]}}